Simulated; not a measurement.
{"formula": "GdCu2Zn3", "space_group": "P6/mmm", "property": "optical response and colour of a metal", "method": {"name": "r²SCAN", "program": "dft", "known_error": "In our tests on 21 metals, its reflectance near 633 nm missed the measured one by 4 percentage points in the median, but by 19 to 28 in copper, TiN and AuAl₂, and in an earlier test by 38 in VN."}, "notes": ["The spectrum is that of independent particles, without local fields or spin–orbit coupling. The free electrons' damping isn't calculated, but taken as 0.1 eV. The transitions between bands are smeared by 0.1 eV, and their lifetimes, which would smooth peaks and dips, are left out.", "A reflectance is a flat surface's at normal incidence, and the colour is that of its mirror reflection in daylight. They and ε are means over polarisations. The film is free-standing and has that mean ε, and the sunlight is AM1.5G. The sphere is far smaller than the wavelength, and a value for a range is a mean over photon energy. The dip is the lowest clear local minimum from 390 to 750 nm, and its place is only rough.", "r²SCAN puts the filled d bands of Cu too high, so any transitions from them begin too low, in a true metal by some tenths of an eV. These are the figures of the magnetic order that is given, and can change much with that order. The plasma energy and colour can be far off if the moments are false. r²SCAN misplaces the f levels of Gd, so the transitions from or to them are unreliable.", "The lowest plasmon is taken as the first energy at which ε₁ rises through zero with an ε₂ under 2, or under 5 if that zero is sharp. The strongest peak of energy loss can lie far higher. Over 8 eV ε₁ often grazes zero, so the plasmon can be many eV wide, and another zero could have counted. Its energy hasn't been tested against measurement.", "The remaining notes are on the crystal's structure and ground state.", "r²SCAN can choose the wrong magnetic order in a metal."], "caution": "The crystal's structure or ground state is in some doubt; see the notes after the results.", "values": {"unscreened_plasma_energy_of_free_electrons_eV": 5.24, "least_unscreened_plasma_energy_over_polarisations_eV": 4.69, "polarisation_of_plasmon_and_onset": "along c", "lowest_plasmon_eV": 12.71, "interband_onset_eV": null, "reflectance_percent": {"450 nm": 41, "550 nm": 60, "633 nm": 65, "650 nm": 65}, "permittivity_at_633_nm": {"ε1": -9.3, "ε2": 13}, "dip_in_reflectance": {"wavelength_nm": 410, "reflectance_percent": 33}, "interband_ε2": {"0.5 eV": 106, "0.75 eV": 57, "1 eV": 28, "1.25 eV": 19, "1.5 eV": 15, "2 eV": 12, "3 eV": 7.3, "5 eV": 7.8}, "plasmonic_quality_−ε1/ε2_at_633_nm": 0.73, "colour_CIELAB": {"L*": 81, "a*": -1, "b*": 19, "C*": 19}, "sunlight_absorbed_by_an_opaque_piece_percent": 33, "daylight_through_a_10_nm_film_percent": 39, "width_of_hyperbolic_range_eV": 0.0, "absorption_of_a_small_sphere_in_water_um2_per_um3": {"400 to 700 nm": 27, "700 to 1350 nm": 4.6}, "mean_interband_ε2_from_800_to_2500_nm": 40}, "structure": {"cell": {"a": 5.141, "c": 4.146}, "sites": [["Gd", "1a", 0, 0, 0], ["Cu", "2c", "1/3", "2/3", 0], ["Zn", "3g", 0.5, 0, 0.5]], "relaxed_in": "r²SCAN", "starting_structure": "a calculated one from the Open Quantum Materials Database"}, "ground_state": {"method": "r²SCAN", "program": "dft", "energy_above_hull_meV_per_atom": 0, "magnetic_order": "antiferromagnetic"}, "notes_on_the_results": {"notes": ["The free electrons' plasma energy is 5.24 eV (4.8 across c and 5.9 along c). The plasmon is given for light polarised along c, where the crystal conducts best. That polarisation's ε₁ first rises through zero at 2.89 eV, but with an ε₂ of 5.8 that is too damped to count as a plasmon. The lowest zero that is sharp, or has little loss, is the plasmon at 12.71 eV.", "Up to 8 eV, the mean ε₂ of the transitions between bands has a local peak of 12 at 3.8 eV. For light polarised along c, the ε₂ of the transitions between bands is already over 1 at 0.3 eV, the lowest energy that is looked at, so no onset is given. A clear window, in which it stays under 1 just above the plasmon, is looked for only where the plasmon lies under 5 eV.", "At 633 nm, depending on the polarisation, it reflects 64% across c and 67% along c, a contrast of 3 points.", "Between 0.5 and 5 eV, a small sphere of it in water absorbs with its most prominent peak at 2.76 eV, where its cross-section for each volume is 38 μm² per μm³ and ε is −1.6 + 6.0i for the polarisation that absorbs most. By 5 eV that cross-section has risen further, to 69. The sphere's plasmon needs ε₁ near −3.5 and a small ε₂.", "From 3.63 eV to 4.33 eV, ε₁ is negative for one polarisation and positive for another, and that is the widest of several such stretches. But to count as hyperbolic it has to be larger in size than ε₂ in both, and no such range is 0.05 eV wide. Within that stretch it comes nearest at 3.84 eV, where ε is −1.4 + 13i across c and 1.7 + 11i along c.", "The remaining notes are on the crystal's structure and ground state.", "A non-collinear magnetic order, of which none was calculated, is likely to be lower."]}, "run_times": {"this_property": ["r²SCAN single point with independent-particle optics (12 atoms, 600 k-points, 177 bands, k·p interpolation between the k-points, spin-polarised): 3.1 min on 16 vCPUs (Intel Xeon)."]}}